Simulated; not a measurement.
{"formula": "La3Mg2RuO9", "space_group": "P2_1/c", "property": "Mössbauer parameters", "of": {"nucleus": "99Ru"}, "method": {"name": "r²SCAN", "program": "dft", "known_error": "In our tests its isomer shifts missed 11 measured ones by 0.06 mm/s on average, of a range of 1.9."}, "notes": ["The parameters are for atoms at rest. Velocities are for the γ ray of 89.4 keV. The coupling is eQVzz, for the excited level's tabulated quadrupole moment Q of +231 mb (Stone, IAEA, INDC(NDS)-0833, 2021).", "The hyperfine field rests on the calculated magnetic order, leaves out its orbital and dipolar parts, which can be as large, and isn't given as a value. In our tests on two oxides, with parallel spins, it was 0.9 and 2.9 times the measured one.", "The isomer shift is against Ru metal, from the density at the nucleus by a straight line that is fitted to the measured shifts of 11 sites. Four of those are complex ions, which we calculated in salts of our own choice. We haven't compared this nucleus's calculated couplings with measured ones.", "The gradients are those of the magnetic state, whose order, uneven filling of the orbitals or slight distortion can give a site a gradient or an asymmetry that the structure's symmetry forbids.", "The gradient at Ru depends on how its open d shell is filled, which spin–orbit coupling, left out here, can change. In our tests on four salts of Fe with nearly degenerate d orbitals, the splittings were mostly 1.6 to 3 times too large.", "A range runs over a site's atoms, which the magnetic state makes differ.", "The remaining notes are on the crystal's structure and ground state.", "r²SCAN can choose the wrong magnetic order, or give one to a crystal that really has none."], "caution": "The crystal's structure or ground state is in some doubt; see the notes after the results.", "structure": {"cell": {"a": 7.903, "b": 5.634, "c": 18.471, "beta": 115.27}, "sites": [["La", "4e", 0.0805, 0.0409, 0.8427], ["La", "4e", 0.2304, 0.5446, 0.9962], ["La", "4e", 0.4044, 0.0333, 0.1609], ["Mg", "2a", 0, 0, 0], ["Mg", "2b", 0.5, 0, 0], ["Mg", "4e", 0.168, 0.0057, 0.6689], ["Ru", "4e", 0.3318, 0.4997, 0.8325], ["O", "4e", 0.0316, 0.7037, 0.0724], ["O", "4e", 0.0636, 0.0147, 0.3035], ["O", "4e", 0.0659, 0.2053, 0.1003], ["O", "4e", 0.2781, 0.5264, 0.5236], ["O", "4e", 0.282, 0.7061, 0.7401], ["O", "4e", 0.3127, 0.2194, 0.7675], ["O", "4e", 0.3585, 0.7211, 0.4], ["O", "4e", 0.3776, 0.2024, 0.4248], ["O", "4e", 0.4008, 0.0165, 0.6412]], "relaxed_in": "r²SCAN", "starting_structure": "a guess, made by putting other elements into another crystal's structure, and relaxing or resizing it with learned potentials"}, "values": {"sites": {"Ru": {"isomer_shift_mm_per_s": 0.06, "quadrupole_coupling_mm_per_s": 0.04, "Vzz_1e21_V_per_m2": 0.45, "asymmetry": {"from": 0.72, "to": 0.79}, "Vzz_axis": "at 41° to its shortest bond (to O)", "contact_hyperfine_field_T": null}}}, "ground_state": {"method": "r²SCAN", "program": "dft", "energy_above_hull_meV_per_atom": 0, "magnetic_order": "antiferromagnetic"}, "notes_on_the_results": {"notes": ["At Ru the calculation gives a contact hyperfine field of size 49.0 T.", "By Löwdin's projections, Ru's d orbitals hold 5.97 electrons, and dxy + dx²−y² − (dxz + dyz)/2 − dz² is +0.01, with z along the axis of Vzz. These counts move charge from anions to cations, so they compare only between sites with like neighbours, and to about 0.03 electron. A positive imbalance makes Vzz more positive, but uneven p orbitals, which aren't counted, often outweigh it.", "The remaining notes are on the crystal's structure and ground state.", "Without a U, the gap in r²SCAN of a compound with moments on an open d shell can be several times too narrow.", "The ground state leaves out spin–orbit coupling, which is strong on Ru, and can change or remove the moments, and with them the order and any gap."]}, "run_times": {"this_property": ["r²SCAN single point with electric field gradients (120 atoms, 30 k-points, spin-polarised): 14 min on 16 vCPUs (AMD EPYC).", "r²SCAN single point (120 atoms, 30 k-points, spin-polarised): 24 min on 16 vCPUs (AMD EPYC).", "Together these used 10 vCPU-hours."]}}